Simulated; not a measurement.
{"formula": "Ba2CrO4", "space_group": "P2_1/c", "property": "phonon spectrum", "method": {"name": "harmonic phonons by finite displacements in r²SCAN+U", "program": "The DFT code for the forces and phonopy 4.13 for the interpolation, with our own scripts for the force constants and sums", "known_error": "In our tests of r²SCAN on magnetic insulators, mostly with a U, the highest optical frequency at Γ, without any longitudinal shift, was typically 1% from the measured one and at worst 35% (17 crystals), and the entropy, which lacks the spins' part, up to 22% too low (4)."}, "notes": ["The force constants are from frozen waves at 8 distinct wavevectors, on a superlattice that is at least 11 Å across.", "Its magnetic state has less symmetry than its space group, as has any distortion that comes with it, which can split modes, and where it makes two kinds of one named point, the softer is listed.", "The LO–TO splitting is from Born charges and ε∞ found by perturbation theory with PBEsol+U, on the crystal as relaxed in PBEsol+U, with a U of 2.8 eV on Cr, so the longitudinal modes and the highest frequency are less sure than the rest.", "The optical frequencies at Γ are without the shift of the longitudinal modes.", "The sums over the modes are given whether or not the crystal survives to each temperature, and leave out anharmonicity, thermal expansion and the spins' part.", "The forces are those of its calculated ferrimagnetic order at 0 K.", "An instability between the calculated wavevectors could be missed, as could a weak one to a uniform strain.", "The Debye temperature is that of a Debye spectrum with the same mean frequency, and can lie far from the usual one, which rests on the sound waves.", "The dispersion's lines are in the reciprocal axes of the conventional cell, and run from Γ up to the wave that doubles the primitive cell. A point with * is interpolated, which is least sure for the lowest branches, and can make a real mode imaginary. At ζ = 0 the longitudinal modes have their shift for that direction. The moments make some equivalent directions unlike. Each line is only one of those, and its indices don't say which.", "Wavevectors q are in the reciprocal axes of the conventional cell.", "The remaining notes are on the crystal's structure and ground state.", "In our tests on oxides, the gap in r²SCAN with a U missed measured ones by 0.5 eV on average, and was about as often too wide as too narrow.", "r²SCAN+U can choose the wrong magnetic order, or give one to a crystal that really has none.", "With a U, an order of the d orbitals can distort a crystal far more than it really does."], "caution": "Some of these results are doubtful; see the notes after them.", "structure": {"cell": {"a": 5.972, "b": 7.636, "c": 11.801, "beta": 117.61}, "sites": [["Ba", "4e", 0.0358, 0.0023, 0.3035], ["Ba", "4e", 0.3156, 0.1533, 0.0742], ["Cr", "4e", 0.3367, 0.7184, 0.0803], ["O", "4e", 0.1477, 0.678, 0.6404], ["O", "4e", 0.2198, 0.6847, 0.4246], ["O", "4e", 0.2992, 0.0089, 0.5758], ["O", "4e", 0.3451, 0.217, 0.8346]], "relaxed_in": "r²SCAN+U (U = 1 eV on Cr)", "starting_structure": "a measured one from the Crystallography Open Database"}, "values": {"has_imaginary_modes": null, "highest_frequency_cm-1": 803, "optical_frequencies_at_gamma_cm-1": [49, 51, 53, 60, 62, 68, 70, 73, 76, 81, 81, 88, 88, 91, 94, 99, 101, 104, 109, 109, 113, 113, 124, 126, 128, 130, 140, 144, 144, 145, 146, 154, 154, 157, 160, 160, 169, 171, 178, 178, 179, 183, 188, 194, 200, 261, 263, 263, 277, 277, 285, 287, 289, 295, 300, 311, 312, 315, 319, 327, 328, 342, 355, 360, 371, 640, 652, 654, 673, 677, 680, 681, 693, 704, 723, 730, 731, 764, 767, 769, 772], "highest_longitudinal_frequency_at_gamma_cm-1": 803, "frequencies_at_zone_boundary_cm-1": {"q = (1/2, 0, 0)": [17, 39, 54, 56, 58, 58, 60, 60, 69, 70, 75, 80, 81, 83, 85, 87, 89, 91, 93, 98, 107, 108, 116, 118, 123, 126, 128, 134, 139, 140, 144, 154, 157, 161, 163, 164, 168, 175, 176, 177, 182, 186, 189, 190, 190, 192, 193, 194, 261, 263, 264, 266, 272, 277, 277, 298, 299, 305, 308, 316, 321, 322, 350, 354, 356, 358, 362, 366, 641, 650, 652, 653, 692, 702, 706, 708, 709, 711, 756, 758, 759, 761, 765, 787], "q = (0, 0, 1/2)": [30, 30, 37, 37, 56, 56, 68, 68, 73, 73, 80, 80, 86, 86, 87, 87, 90, 90, 99, 99, 103, 103, 106, 106, 117, 117, 129, 129, 140, 140, 141, 141, 148, 148, 152, 152, 161, 161, 166, 166, 174, 174, 184, 184, 190, 190, 213, 213, 264, 264, 268, 268, 284, 284, 293, 293, 296, 297, 316, 316, 325, 325, 330, 330, 342, 342, 372, 372, 645, 645, 673, 673, 680, 680, 699, 699, 714, 714, 743, 744, 766, 766, 772, 773], "q = (1/2, 0, 1/2)": [34, 34, 54, 54, 59, 59, 61, 61, 69, 69, 76, 76, 80, 80, 86, 86, 92, 92, 102, 102, 108, 108, 114, 114, 126, 126, 135, 135, 137, 137, 149, 149, 156, 156, 166, 166, 171, 171, 179, 179, 184, 184, 185, 185, 190, 190, 193, 193, 258, 259, 270, 270, 273, 274, 289, 290, 305, 305, 310, 311, 322, 322, 350, 351, 356, 356, 362, 362, 647, 648, 652, 652, 695, 696, 704, 704, 712, 712, 758, 758, 760, 761, 777, 777], "q = (0, 1/2, 0)": [44, 44, 49, 49, 62, 62, 70, 70, 72, 72, 77, 77, 84, 84, 94, 94, 96, 96, 105, 105, 111, 111, 118, 118, 124, 125, 129, 129, 137, 137, 146, 146, 147, 147, 148, 149, 158, 158, 165, 165, 174, 174, 184, 184, 195, 195, 213, 213, 263, 263, 273, 273, 276, 276, 296, 297, 304, 305, 310, 310, 312, 312, 327, 327, 337, 337, 356, 357, 644, 644, 670, 670, 680, 680, 684, 684, 729, 729, 755, 755, 766, 768, 791, 791], "q = (1/2, 1/2, 0)": [46, 46, 57, 57, 60, 60, 67, 67, 72, 72, 81, 81, 87, 87, 96, 96, 100, 100, 106, 106, 112, 112, 123, 123, 126, 126, 132, 132, 145, 145, 147, 147, 157, 158, 164, 164, 167, 167, 174, 174, 175, 175, 187, 187, 193, 193, 203, 203, 264, 264, 271, 271, 282, 282, 295, 295, 303, 303, 308, 308, 321, 321, 333, 333, 341, 341, 349, 349, 643, 643, 654, 654, 697, 698, 708, 708, 734, 734, 752, 752, 766, 767, 769, 770], "q = (1/2, 1/2, 1/2)": [51, 51, 55, 55, 59, 59, 70, 70, 70, 70, 80, 80, 90, 90, 90, 90, 103, 104, 105, 105, 118, 118, 119, 119, 129, 129, 131, 131, 144, 144, 148, 148, 158, 158, 165, 165, 166, 166, 172, 172, 179, 179, 182, 182, 191, 192, 202, 202, 266, 266, 275, 275, 288, 288, 291, 291, 301, 301, 309, 309, 321, 321, 327, 327, 342, 342, 349, 350, 645, 645, 652, 653, 700, 700, 707, 707, 738, 738, 748, 749, 766, 767, 769, 770], "q = (0, 1/2, 1/2)": [52, 52, 56, 56, 58, 58, 63, 63, 79, 79, 80, 80, 89, 89, 92, 92, 98, 98, 101, 101, 110, 110, 124, 124, 125, 125, 130, 130, 130, 130, 142, 142, 146, 146, 154, 154, 159, 159, 165, 166, 169, 169, 187, 187, 200, 200, 201, 201, 264, 264, 275, 276, 282, 282, 291, 291, 304, 304, 308, 308, 318, 318, 327, 327, 341, 341, 349, 349, 650, 650, 668, 669, 680, 680, 680, 680, 736, 737, 750, 751, 765, 766, 786, 787]}, "dispersion_cm-1": {"(ζ, 0, 0)": {"ζ = 0": [0, 0, 0, 49, 51, 53, 60, 62, 67, 70, 73, 76, 81, 81, 88, 88, 91, 94, 99, 101, 109, 109, 113, 113, 114, 124, 128, 130, 137, 144, 144, 145, 146, 147, 154, 155, 157, 160, 169, 171, 178, 178, 179, 183, 188, 194, 200, 220, 261, 263, 266, 277, 277, 285, 287, 289, 295, 309, 311, 315, 319, 327, 328, 330, 342, 355, 360, 371, 640, 652, 654, 673, 680, 681, 693, 704, 714, 730, 731, 764, 765, 769, 772, 779], "ζ = 1/4*": [29, 34, 35, 54, 57, 58, 62, 63, 64, 75, 75, 80, 81, 83, 84, 88, 90, 92, 94, 103, 108, 108, 114, 116, 119, 123, 131, 132, 134, 143, 147, 147, 148, 158, 158, 162, 163, 166, 168, 171, 175, 184, 185, 186, 189, 189, 193, 209, 257, 266, 269, 272, 278, 284, 286, 289, 295, 299, 313, 317, 324, 329, 336, 337, 346, 358, 366, 367, 639, 651, 653, 666, 688, 689, 699, 700, 714, 723, 742, 761, 763, 764, 768, 784], "ζ = 1/2": [17, 39, 54, 56, 58, 58, 60, 60, 69, 70, 75, 80, 81, 83, 85, 87, 89, 91, 93, 98, 107, 108, 116, 118, 123, 126, 128, 134, 139, 140, 144, 154, 157, 161, 163, 164, 168, 175, 176, 177, 182, 186, 189, 190, 190, 192, 193, 194, 261, 263, 264, 266, 272, 277, 277, 298, 299, 305, 308, 316, 321, 322, 350, 354, 356, 358, 362, 366, 641, 650, 652, 653, 692, 702, 706, 708, 709, 711, 756, 758, 759, 761, 765, 787]}, "(0, ζ, 0)": {"ζ = 0": [0, 0, 0, 49, 51, 53, 60, 62, 68, 70, 73, 76, 81, 81, 88, 88, 91, 94, 99, 101, 104, 109, 109, 113, 114, 124, 126, 128, 133, 140, 144, 144, 145, 146, 154, 154, 160, 161, 161, 171, 178, 178, 179, 183, 188, 194, 200, 240, 261, 263, 264, 277, 279, 285, 287, 289, 295, 300, 311, 312, 319, 320, 327, 328, 355, 360, 367, 371, 640, 652, 654, 673, 677, 680, 681, 704, 720, 723, 730, 764, 767, 769, 770, 803], "ζ = 1/4*": [25, 28, 47, 55, 58, 60, 63, 64, 70, 71, 73, 78, 80, 82, 91, 92, 93, 94, 101, 103, 108, 110, 113, 116, 122, 126, 128, 130, 134, 135, 141, 143, 146, 147, 153, 156, 159, 161, 162, 163, 170, 180, 184, 186, 189, 196, 201, 232, 261, 264, 270, 275, 279, 282, 286, 296, 296, 299, 308, 311, 319, 323, 327, 328, 344, 351, 357, 367, 641, 648, 661, 673, 677, 680, 681, 696, 726, 726, 741, 762, 767, 768, 774, 801], "ζ = 1/2": [44, 44, 49, 49, 62, 62, 70, 70, 72, 72, 77, 77, 84, 84, 94, 94, 96, 96, 105, 105, 111, 111, 118, 118, 124, 125, 129, 129, 137, 137, 146, 146, 147, 147, 148, 149, 158, 158, 165, 165, 174, 174, 184, 184, 195, 195, 213, 213, 263, 263, 273, 273, 276, 276, 296, 297, 304, 305, 310, 310, 312, 312, 327, 327, 337, 337, 356, 357, 644, 644, 670, 670, 680, 680, 684, 684, 729, 729, 755, 755, 766, 768, 791, 791]}, "(0, 0, ζ)": {"ζ = 0": [0, 0, 0, 49, 53, 56, 60, 62, 67, 70, 73, 81, 81, 87, 88, 88, 91, 94, 99, 101, 106, 109, 109, 113, 113, 124, 128, 130, 131, 140, 144, 144, 146, 149, 154, 156, 157, 160, 169, 171, 178, 178, 178, 183, 188, 194, 200, 225, 261, 263, 264, 277, 277, 285, 287, 295, 298, 302, 311, 315, 319, 327, 328, 329, 342, 359, 360, 371, 640, 652, 672, 673, 680, 681, 693, 702, 704, 730, 731, 745, 764, 769, 771, 773], "ζ = 1/4*": [16, 19, 33, 42, 48, 62, 63, 65, 66, 74, 74, 79, 84, 86, 88, 89, 91, 95, 98, 100, 104, 106, 109, 111, 112, 122, 128, 129, 134, 140, 142, 144, 146, 152, 152, 155, 155, 162, 168, 169, 175, 177, 183, 183, 187, 195, 203, 222, 263, 264, 264, 273, 280, 286, 287, 295, 297, 299, 313, 317, 320, 325, 327, 333, 342, 348, 368, 372, 641, 650, 672, 673, 680, 681, 695, 701, 707, 722, 738, 745, 765, 768, 771, 773], "ζ = 1/2": [30, 30, 37, 37, 56, 56, 68, 68, 73, 73, 80, 80, 86, 86, 87, 87, 90, 90, 99, 99, 103, 103, 106, 106, 117, 117, 129, 129, 140, 140, 141, 141, 148, 148, 152, 152, 161, 161, 166, 166, 174, 174, 184, 184, 190, 190, 213, 213, 264, 264, 268, 268, 284, 284, 293, 293, 296, 297, 316, 316, 325, 325, 330, 330, 342, 342, 372, 372, 645, 645, 673, 673, 680, 680, 699, 699, 714, 714, 743, 744, 766, 766, 772, 773]}}, "density_of_states": {"bin_width_cm-1": 50, "percent_of_modes": [3, 19, 17, 17, 2, 11, 11, 3, 0, 0, 0, 0, 2, 6, 5, 6, 0]}, "mean_frequency_cm-1": 278, "mean_frequency_by_element_cm-1": {"Ba": 97, "Cr": 345, "O": 353}, "debye_temperature_of_the_mean_frequency_K": 534, "widest_gap_cm-1": 267, "branch_groups": [{"branches": 48, "range_cm-1": [0, 240], "kinetic_energy_percent": {"Ba": 49, "O": 39, "Cr": 11}}, {"branches": 20, "range_cm-1": [256, 372], "kinetic_energy_percent": {"O": 83, "Cr": 16}}, {"branches": 16, "range_cm-1": [639, 803], "kinetic_energy_percent": {"O": 79, "Cr": 21}}], "zero_point_energy_meV_per_atom": 51.8, "vibrational_free_energy_meV_per_atom": {"50 K": 51, "100 K": 48, "200 K": 32, "298 K": 7, "600 K": -109, "1000 K": -318}, "vibrational_entropy_J_per_K_mol_atoms": {"50 K": 3.4, "100 K": 9.9, "200 K": 20.5, "298 K": 28.3, "600 K": 43.9, "1000 K": 56.2}, "isochoric_heat_capacity_J_per_K_mol_atoms": {"50 K": 6.3, "100 K": 12.4, "200 K": 18.0, "298 K": 20.7, "600 K": 23.6, "1000 K": 24.4}, "isochoric_specific_heat_at_298_K_J_per_g_K": 0.371, "mean_on_site_force_constant_N_per_m": {"Ba": 94, "Cr": 529, "O": 168}, "rms_displacement_along_one_axis_at_298_K_Å": null, "rms_displacement_along_one_axis_at_0_K_Å": null, "rms_displacement_by_axis_at_298_K_Å": null}, "ground_state": {"method": "r²SCAN+U", "program": "dft", "energy_above_hull_meV_per_atom": 0, "magnetic_order": "ferrimagnetic", "kind_of_order_is_decided_in_this_method": false}, "notes_on_the_results": {"notes": ["The zone's boundary is listed only where a wave doubles the cell. The softest mode there has 61% of its kinetic energy on Ba and 38% on O. O moves furthest.", "A mode at Γ or on the zone's boundary is too soft, beside the calculation's noise, to be sure of its frequency or that it's real, so the displacements are unsettled and may be far off, and the sums at 50 to 200 K are less sure than the rest.", "Its d or f orbitals are ordered, and how its modes split depends on which of their states the search found.", "The remaining notes are on the crystal's structure and ground state.", "The crystal's relaxation began in space group Pna2_1 with 28 atoms in the primitive cell, and didn't keep that symmetry.", "The magnetic order is undecided, since the lowest states are too close to rank with confidence."]}, "run_times": {"this_property": ["r²SCAN+U single point, 757 runs (spin-polarised): from 42 s (28 atoms, 64 k-points) to 5.9 min (56 atoms, 32 k-points) on 16 vCPUs, summing to 28 h.", "PBEsol+U single point, 3 runs (28 atoms, spin-polarised): from 23 s (24 k-points) to 73 s (90 k-points) on 16 vCPUs (AMD EPYC), summing to 2.0 min.", "PBEsol+U search for the lowest filling of the orbitals (28 atoms, 6 k-points, spin-polarised, light settings): 27 s on 4 vCPUs (AMD EPYC).", "PBEsol+U relaxation (28 atoms, 24 k-points, spin-polarised, 6 steps): 43 s on 16 vCPUs (AMD EPYC).", "PBEsol+U single point with band energies, 3 runs (28 atoms, 90 k-points, spin-polarised): from 70 s (bands at 22 k-points) to 1.7 min (bands at 81 k-points) on 16 vCPUs (AMD EPYC), summing to 4.2 min.", "PBEsol+U DFPT permittivity and Born charges with their ground state (28 atoms, 36 k-points, 144-point k-mesh for the field's response in a reduced basis, spin-polarised): 7.9 min on 32 vCPUs (AMD EPYC).", "phonopy, phonon spectrum and thermal properties from given force constants (28 atoms): 10 s on 4 vCPUs (AMD EPYC).", "phonopy, phonon density of states from given force constants (28 atoms): 4 s on 4 vCPUs (AMD EPYC).", "phonopy, phonon dispersion from given force constants (28 atoms): 2 s on 4 vCPUs (AMD EPYC).", "Together these used 455 vCPU-hours."]}}